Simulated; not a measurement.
{"molecule": "CoOF", "what": "How fluorooxocobalt ionises, takes up an electron and breaks into ions, in the gas", "formula": "CoFO", "about": "Each species is calculated as one molecule in vacuum, in its lowest form found. Molecules are chosen to fill series, and some have never been made.", "series": ["The ions of MOF, in the gas", "The ions of Co(O)X, in the gas", "The ions of CoOFₙ, in the gas", "Ions by the loss of O from MOF, in the gas", "Ions by the loss of O from Co(O)X, in the gas", "Ions by the loss of O from CoOFₙ, in the gas", "Ions by the loss of F from MOF, in the gas", "Ions by the loss of X from Co(O)X, in the gas"], "method": {"program": "PySCF 2.15.1, with density fitting. Our own code converges most of its orbitals, by direct minimisation, moves the atoms, and does some of its sums in a faster order.", "structures": "Relaxed in ωB97X-D3(BJ) and def2-TZVP (def2-SVP on C and H past 12 atoms), with core potentials beyond Kr, and with diffuse s and p functions for an anion. Differences of its forces gave the harmonic vibrations. Hirshfeld's charges and spins rest on spherical, spin-restricted Hartree–Fock atoms in their ground configurations, with fractional fillings.", "search": "A neutral's shapes, conformers and spins were searched with the learned potential OrbMol-v2, and then with DFT. Each ion was relaxed in its likely spins, first in def2-SVP, from the neutral's structure, from forms that the potential proposed and, with up to 8 atoms, from stretched and bent ones. It's the lowest form that any start reached, even if its bonds changed. Other isomers weren't searched for, and may lie lower.", "energies": "Differences of single points on those structures, with all electrons and scalar relativity (X2C), in x2c-TZVPPall with diffuse s, p and d functions (on H, x2c-TZVPall with a diffuse s). Each electronic state is the lowest found in ωB97X-D3(BJ), and the other methods start from it. Open shells are unrestricted, and so is a singlet where that was found to lower it. The main method is ωB97M-V, whose VV10 term is added after convergence, and B2GP-PLYP is a double hybrid. Each species has the spin that is lowest in ωB97M-V, unless all three other functionals put another lower. PBE0, and r²SCAN more so, tend to spread a hole or an extra electron too widely, which makes such ions too stable. An anion counts only if it holds its electron, in ωB97M-V and at its own structure, since the energy of one that doesn't depends on the basis.", "CCSD(T)": "On BHandHLYP's determinant of the same state, in x2c-QZVPPall with diffuse s to f functions (on H, x2c-TZVPPall with diffuse s and p). The empty orbitals are cut to the natural ones with fillings over about 10⁻⁴, and MP2 adds the rest. The valence is correlated, with the outer core of groups 1 to 12 and the filled d shell of groups 13 and 14. It isn't extrapolated to a complete basis.", "shared_terms": "Every method's value includes the same spin–orbit shift, from two-component X2C with Boettger's screening, in a split-valence basis, with 30% exact and 70% non-collinear Slater exchange, whose spin part is scaled where a transition metal's spin would otherwise change. In tests that scaling itself lowered a state by up to 0.14 eV (2% of an ionisation energy), and which states had it isn't recorded. The shift can also miss much of a degenerate level's lowering, which matters most in small radicals of heavy metals. Adiabatic values and thresholds are for 0 K, with the same unscaled zero-point energies. Vertical ones have none. An affinity is positive where the anion lies below the neutral.", "neutrals_whose_search_was_refined_in_PBE0-D3(BJ)_in_dft": ["CoF"]}, "checks_against_measurements": ["On 24 measured vertical ionisation energies of transition metals' compounds (d⁰ and d¹⁰ halides and oxides, metallocenes and two carbonyls), ωB97M-V is off by a mean of 0.22 eV (2.3%), which passes the limit of 5% that was set beforehand, as do its trends. It had no case like this one, so this counts as unchecked.", "On 23 measured adiabatic ionisation energies of transition metals' compounds (small oxides, carbonyls, Cp compounds and three monofluorides), ωB97M-V is off by a mean of 0.22 eV (2.9%), which passes the limit of 5% that was set beforehand, as do its trends. It had no case like this one, so this counts as unchecked.", "On 36 measured adiabatic electron affinities of transition metals' compounds (mostly oxides and carbonyls, with only two halides), ωB97M-V is off by a mean of 0.20 eV (9.8%), which passes the limit of 12% that was set beforehand, as do its trends. It had no case like this one, so this counts as unchecked.", "On 14 measured vertical detachment energies (two thirds of them of metal halides' closed-shell anions), ωB97M-V is off by a mean of 0.13 eV (2.7%), but that is too few to judge. It gave no value for 1 more. Its mean signed error is -2.0%, and its largest is 0.22 eV. Its differences between related molecules are 17% off, and 5 of the 5 that are clearly not zero have the right sign. The other methods' mean errors are PBE0-D3(BJ) 11.1% on 14, r²SCAN-D4 15.0% on 14, B2GP-PLYP-D3(BJ) 5.4% on 14, CCSD(T) 1.2% on 14.", "On 16 measured thresholds of dissociative ionisation (of halomethanes, three hydrides and three carbonyls), ωB97M-V is off by a mean of 0.25 eV (2.1%), which passes the limit of 3% that was set beforehand, as do its trends. It had no case like this one, so this counts as unchecked.", "Vertical affinities and the other thresholds have no check of their own."], "check_of_the_search": "120 of these molecules, of up to 25 atoms, were drawn at random and calculated again from other starts, with twice the search. Of 63 main-group ones, 59 kept their ionisation energies and adiabatic affinity within 0.05 eV (about 0.5% of an ionisation energy), and in 1 a value changed by over 0.2 eV or only one search found the ion. Of 57 with a transition metal, 54 kept their ionisation energies and adiabatic affinity within 0.05 eV (about 0.5% of an ionisation energy), and in none a value changed by over 0.2 eV or only one search found the ion.", "check_in_a_second_code": "Psi4 1.11 repeated ωB97M-V's single points for 56 small molecules drawn at random, from its own first guess and with no search for the electronic state. Of 99 adiabatic ionisation energies and affinities, 88 agree within 0.02 eV (about 0.2% of an ionisation energy, or 1% of an affinity), and 9 differ by over 0.1 eV. In 8 of those Psi4's total energies are the higher, as they would be if it stopped in a higher state. The median difference is 0.3 meV. ", "doubts": ["Some of these results are doubtful; see the notes after them."], "ionisation": {"vertical_ionisation_energy": {"eV": {"ωB97M-V": 11.7, "PBE0-D3(BJ)": 11.61, "r²SCAN-D4": 11.52, "B2GP-PLYP-D3(BJ)": 12.31, "CCSD(T)": 11.89}, "agreement": "They agree on its sign, and span 0.79 eV (7% of ωB97M-V's).", "of_which_eV": {"spin–orbit": 0.0}}, "adiabatic_ionisation_energy": {"eV": {"ωB97M-V": 11.42, "PBE0-D3(BJ)": 11.32, "r²SCAN-D4": 11.25, "B2GP-PLYP-D3(BJ)": 12.0, "CCSD(T)": 11.63}, "agreement": "They agree on its sign, and span 0.75 eV (7% of ωB97M-V's).", "of_which_eV": {"zero-point": -0.01, "spin–orbit": -0.06}}, "the_ion's_relaxation_from_the_neutral's_structure_in_ωB97M-V_eV": -0.22, "the_orbital_that_is_emptied_in_ωB97M-V": {"percent_on": {"O 2p": 94, "Co 3d": 4}, "rms_radius_Å": 1.0, "without_that_electron_it_is_a": "quartet"}}, "attachment": {"vertical_electron_affinity": {"eV": {"ωB97M-V": 2.74, "PBE0-D3(BJ)": 2.5, "r²SCAN-D4": 2.45, "B2GP-PLYP-D3(BJ)": 2.4, "CCSD(T)": 2.61}, "agreement": "They agree on its sign, and span 0.34 eV (12% of ωB97M-V's).", "of_which_eV": {"spin–orbit": 0.0}}, "adiabatic_electron_affinity": {"eV": {"ωB97M-V": 2.78, "PBE0-D3(BJ)": 2.52, "r²SCAN-D4": 2.47, "B2GP-PLYP-D3(BJ)": 2.41, "CCSD(T)": 2.62}, "agreement": "They agree on its sign, and span 0.37 eV (13% of ωB97M-V's).", "of_which_eV": {"zero-point": 0.0, "spin–orbit": 0.0}}, "anion's_vertical_detachment_energy": {"eV": {"ωB97M-V": 2.86, "PBE0-D3(BJ)": 2.62, "r²SCAN-D4": 2.56, "B2GP-PLYP-D3(BJ)": 2.48, "CCSD(T)": 2.72}, "agreement": "They agree on its sign, and span 0.38 eV (13% of ωB97M-V's).", "of_which_eV": {"spin–orbit": 0.0}}, "the_ion's_relaxation_from_the_neutral's_structure_in_ωB97M-V_eV": -0.04, "the_extra_electron's_orbital_in_the_relaxed_anion_in_ωB97M-V": {"percent_on": {"Co 3d": 52, "Co 4s": 39, "O 2p": 8}, "rms_radius_Å": 1.3, "without_that_electron_it_is_a": "quintet"}}, "breaking": {"a_threshold_is": "The least energy that an electron has to bring, for two parts at rest in their lowest forms. An ion can appear later than that, since no barrier or rate of breaking is calculated, and attachment happens only at the molecule's resonances, which aren't calculated either. A negative threshold means that the step gives out energy. To break a bond into neutrals or an ion pair, an electron usually has to excite the molecule first, which can take several eV more than the energy given. Only the breaks that are listed were calculated, and another, such as one within a ligand or the loss of H2 or HX, may need less.", "breaks": [{"parts": [{"species": "CoF", "name": "cobalt monofluoride", "spins": {"CoF": "triplet", "CoF⁺": "quartet", "CoF⁻": "quartet"}, "in_ωB97M-V_eV": {"adiabatic ionisation energy": 8.71, "adiabatic electron affinity": 1.41}}, {"species": "O", "name": "oxygen atom", "spins": {"O": "triplet", "O⁺": "quartet", "O⁻": "doublet"}, "in_ωB97M-V_eV": {"adiabatic ionisation energy": 13.79, "adiabatic electron affinity": 1.47}}], "thresholds": [{"bond dissociation energy at 0 K": "CoOF → CoF + O", "eV": {"ωB97M-V": 4.11, "PBE0-D3(BJ)": 4.38, "r²SCAN-D4": 5.01, "B2GP-PLYP-D3(BJ)": 4.78, "CCSD(T)": 4.74}, "agreement": "They agree on its sign, and span 0.90 eV (22% of ωB97M-V's).", "of_which_eV": {"zero-point": -0.07, "spin–orbit": -0.1}}, {"dissociative ionisation": "e⁻ + CoOF → CoF⁺ + O + 2 e⁻", "eV": {"ωB97M-V": 12.82, "PBE0-D3(BJ)": 13.01, "r²SCAN-D4": 13.81, "B2GP-PLYP-D3(BJ)": 13.25, "CCSD(T)": 13.3}, "agreement": "They agree on its sign, and span 0.99 eV (8% of ωB97M-V's).", "of_which_eV": {"zero-point": -0.06, "spin–orbit": -0.01}, "dissociation_energy_of_CoOF⁺_into_these_in_ωB97M-V_eV": 1.41}, {"dissociative ionisation": "e⁻ + CoOF → CoF + O⁺ + 2 e⁻", "eV": {"ωB97M-V": 17.9, "PBE0-D3(BJ)": 18.21, "r²SCAN-D4": 18.7, "B2GP-PLYP-D3(BJ)": 18.43, "CCSD(T)": 18.24}, "agreement": "They agree on its sign, and span 0.80 eV (4% of ωB97M-V's).", "of_which_eV": {"zero-point": -0.07, "spin–orbit": -0.1}, "dissociation_energy_of_CoOF⁺_into_these_in_ωB97M-V_eV": 6.48}, {"dissociative attachment": "e⁻ + CoOF → CoF⁻ + O", "eV": {"ωB97M-V": 2.7, "PBE0-D3(BJ)": 2.9, "r²SCAN-D4": 3.48, "B2GP-PLYP-D3(BJ)": 3.2, "CCSD(T)": 3.14}, "agreement": "They agree on its sign, and span 0.78 eV (29% of ωB97M-V's).", "of_which_eV": {"zero-point": -0.08, "spin–orbit": -0.01}, "dissociation_energy_of_CoOF⁻_into_these_in_ωB97M-V_eV": 5.48}, {"dissociative attachment": "e⁻ + CoOF → CoF + O⁻", "eV": {"ωB97M-V": 2.65, "PBE0-D3(BJ)": 3.02, "r²SCAN-D4": 3.52, "B2GP-PLYP-D3(BJ)": 3.4, "CCSD(T)": 3.35}, "agreement": "They agree on its sign, and span 0.87 eV (33% of ωB97M-V's).", "of_which_eV": {"zero-point": -0.07, "spin–orbit": -0.1}, "dissociation_energy_of_CoOF⁻_into_these_in_ωB97M-V_eV": 5.42}, {"ion pair": "e⁻ + CoOF → CoF⁺ + O⁻ + e⁻", "eV": {"ωB97M-V": 11.35, "PBE0-D3(BJ)": 11.65, "r²SCAN-D4": 12.32, "B2GP-PLYP-D3(BJ)": 11.87, "CCSD(T)": 11.91}, "agreement": "They agree on its sign, and span 0.97 eV (9% of ωB97M-V's).", "of_which_eV": {"zero-point": -0.06, "spin–orbit": -0.01}}]}, {"parts": [{"species": "CoO", "name": "cobalt monoxide", "spins": {"CoO": "quartet", "CoO⁺": "quintet", "CoO⁻": "quintet"}, "in_ωB97M-V_eV": {"adiabatic ionisation energy": 8.7, "adiabatic electron affinity": 1.51}}, {"species": "F", "name": "fluorine atom", "spins": {"F": "doublet", "F⁺": "triplet", "F⁻": "singlet"}, "in_ωB97M-V_eV": {"adiabatic ionisation energy": 17.43, "adiabatic electron affinity": 3.34}}], "thresholds": [{"bond dissociation energy at 0 K": "CoOF → CoO + F", "eV": {"ωB97M-V": 4.92, "PBE0-D3(BJ)": 5.02, "r²SCAN-D4": 5.2, "B2GP-PLYP-D3(BJ)": 5.69, "CCSD(T)": 5.07}, "agreement": "They agree on its sign, and span 0.77 eV (16% of ωB97M-V's).", "of_which_eV": {"zero-point": -0.05, "spin–orbit": -0.01}}, {"dissociative ionisation": "e⁻ + CoOF → CoO⁺ + F + 2 e⁻", "eV": {"ωB97M-V": 13.62, "PBE0-D3(BJ)": 13.6, "r²SCAN-D4": 13.86, "B2GP-PLYP-D3(BJ)": 13.76, "CCSD(T)": 13.75}, "agreement": "They agree on its sign, and span 0.26 eV (2% of ωB97M-V's).", "of_which_eV": {"zero-point": -0.06, "spin–orbit": -0.01}, "dissociation_energy_of_CoOF⁺_into_these_in_ωB97M-V_eV": 2.2}, {"dissociative ionisation": "e⁻ + CoOF → CoO + F⁺ + 2 e⁻", "eV": {"ωB97M-V": 22.35, "PBE0-D3(BJ)": 22.45, "r²SCAN-D4": 22.73, "B2GP-PLYP-D3(BJ)": 23.06, "CCSD(T)": 22.39}, "agreement": "They agree on its sign, and span 0.71 eV (3% of ωB97M-V's).", "of_which_eV": {"zero-point": -0.05, "spin–orbit": -0.01}, "dissociation_energy_of_CoOF⁺_into_these_in_ωB97M-V_eV": 10.93}, {"dissociative attachment": "e⁻ + CoOF → CoO⁻ + F", "eV": {"ωB97M-V": 3.41, "PBE0-D3(BJ)": 3.45, "r²SCAN-D4": 3.63, "B2GP-PLYP-D3(BJ)": 3.74, "CCSD(T)": 3.51}, "agreement": "They agree on its sign, and span 0.33 eV (10% of ωB97M-V's).", "of_which_eV": {"zero-point": -0.06, "spin–orbit": -0.01}, "dissociation_energy_of_CoOF⁻_into_these_in_ωB97M-V_eV": 6.18}, {"dissociative attachment": "e⁻ + CoOF → CoO + F⁻", "eV": {"ωB97M-V": 1.58, "PBE0-D3(BJ)": 1.8, "r²SCAN-D4": 1.92, "B2GP-PLYP-D3(BJ)": 2.33, "CCSD(T)": 1.73}, "agreement": "They agree on its sign, and span 0.75 eV (47% of ωB97M-V's).", "of_which_eV": {"zero-point": -0.05, "spin–orbit": -0.01}, "dissociation_energy_of_CoOF⁻_into_these_in_ωB97M-V_eV": 4.36}, {"ion pair": "e⁻ + CoOF → CoO⁺ + F⁻ + e⁻", "eV": {"ωB97M-V": 10.28, "PBE0-D3(BJ)": 10.38, "r²SCAN-D4": 10.57, "B2GP-PLYP-D3(BJ)": 10.41, "CCSD(T)": 10.41}, "agreement": "They agree on its sign, and span 0.29 eV (3% of ωB97M-V's).", "of_which_eV": {"zero-point": -0.06, "spin–orbit": -0.01}}]}], "notes": ["In ωB97M-V the lowest dissociative ionisation here is e⁻ + CoOF → CoF⁺ + O + 2 e⁻, at 12.82 eV. It's the lowest in the other methods too.", "In ωB97M-V the lowest dissociative attachment here is e⁻ + CoOF → CoO + F⁻, at 1.58 eV. It's the lowest in the other methods too."]}, "structures": [{"species": "CoOF", "spin": "quintet", "⟨S²⟩_in_ωB97M-V": 6.02, "spins_relaxed": ["singlet", "triplet", "quintet"], "electronic_energies_of_other_low_spins_over_this_one_eV": {"triplet": {"ωB97M-V": 0.47, "PBE0-D3(BJ)": 0.59, "r²SCAN-D4": 0.91, "B2GP-PLYP-D3(BJ)": 1.03, "note": "This is a mixture of spins (⟨S²⟩ is 2.90 in ωB97M-V), so the pure triplet's gap may differ much."}}, "starts_relaxed": {"by the learned potential": 26, "by DFT": 16}, "in_ωB97X-D3(BJ)": {"parts": [{"part": "Co", "count": 1, "Hirshfeld_charge_e": 0.66, "Hirshfeld_spin": 2.95}, {"part": "O", "count": 1, "distances_Å": {"Co–O": 1.615}, "Hirshfeld_charge_e": -0.32, "Hirshfeld_spin": 0.95}, {"part": "F", "count": 1, "distances_Å": {"Co–F": 1.765}, "Hirshfeld_charge_e": -0.34, "Hirshfeld_spin": 0.1}], "angles_degrees": {"F–Co–O": [180]}, "zero_point_energy_eV": 0.112, "harmonic_wavenumbers_cm⁻¹": "121 128 644 917", "atoms_Å": "Co 0.000 0.000 0.000; O -0.746 0.904 1.111; F 0.816 -0.988 -1.214"}}, {"species": "CoOF⁺", "spin": "quartet", "⟨S²⟩_in_ωB97M-V": 4.54, "spins_relaxed": ["doublet", "quartet", "sextet"], "electronic_energies_of_other_low_spins_over_this_one_eV": {"sextet": {"ωB97M-V": -0.01, "PBE0-D3(BJ)": 0.05, "r²SCAN-D4": 0.19, "B2GP-PLYP-D3(BJ)": 0.12}, "doublet": {"ωB97M-V": 0.05, "PBE0-D3(BJ)": 0.21, "r²SCAN-D4": 0.61, "B2GP-PLYP-D3(BJ)": 0.01, "note": "This is a mixture of spins (⟨S²⟩ is 2.65 in ωB97M-V), so the pure doublet's gap may differ much."}}, "starts_relaxed": {"by the learned potential": 54, "by DFT": 22}, "in_ωB97X-D3(BJ)": {"parts": [{"part": "Co", "count": 1, "Hirshfeld_charge_e": 1.08, "Hirshfeld_spin": 2.99}, {"part": "O", "count": 1, "distances_Å": {"Co–O": 1.684}, "Hirshfeld_charge_e": 0.03, "Hirshfeld_spin": -0.34}, {"part": "F", "count": 1, "distances_Å": {"Co–F": 1.666}, "Hirshfeld_charge_e": -0.11, "Hirshfeld_spin": 0.35}], "angles_degrees": {"F–Co–O": [148]}, "zero_point_energy_eV": 0.103, "harmonic_wavenumbers_cm⁻¹": "125 679 853", "atoms_Å": "Co 0.000 0.000 0.000; O -0.535 1.285 0.949; F 0.965 -0.512 -1.258"}}, {"species": "CoOF⁻", "spin": "quartet", "⟨S²⟩_in_ωB97M-V": 3.79, "spins_relaxed": ["doublet", "quartet", "sextet"], "starts_relaxed": {"by the learned potential": 40, "by DFT": 10}, "in_ωB97X-D3(BJ)": {"parts": [{"part": "Co", "count": 1, "Hirshfeld_charge_e": 0.03, "Hirshfeld_spin": 2.43}, {"part": "O", "count": 1, "distances_Å": {"Co–O": 1.654}, "Hirshfeld_charge_e": -0.6, "Hirshfeld_spin": 0.5}, {"part": "F", "count": 1, "distances_Å": {"Co–F": 1.823}, "Hirshfeld_charge_e": -0.43, "Hirshfeld_spin": 0.07}], "angles_degrees": {"F–Co–O": [180]}, "zero_point_energy_eV": 0.109, "harmonic_wavenumbers_cm⁻¹": "152 155 541 905", "atoms_Å": "Co 0.000 0.000 0.000; O 0.311 1.314 -0.955; F -0.343 -1.448 1.053"}}], "notes_on_the_results": {"doubts": ["ωB97M-V is 0.70 eV from CCSD(T) for e⁻ + CoOF → CoF + O⁻ (and over 0.35 eV for 4 more thresholds), so the main value is unsure.", "CCSD(T) is unsure, since its triples move it by 0.74 eV for e⁻ + CoOF → CoF⁺ + O + 2 e⁻ (and over 0.6 eV for 2 more thresholds).", "The double hybrid lies 0.61 eV outside the other functionals' range for the vertical ionisation energy. Either side may be wrong, as where one determinant describes a species badly.", "The sextet of CoOF⁺ lies too close to its quartet to be sure of its spin.", "The doublet of CoOF⁺ lies too close to its quartet to be sure of its spin.", "In ωB97M-V, CoOF⁺ is a mixture of spins (⟨S²⟩ is 4.54, against 3.75 for a pure quartet), and no energy is corrected for that.", "The methods disagree on the spin of CoF: the quintet is lower in B2GP-PLYP-D3(BJ), by up to 0.10 eV. The relaxed CoF is taken as the triplet in every method.", "In ωB97M-V, CoF is a mixture of spins (⟨S²⟩ is 2.34, against 2.00 for a pure triplet), and no energy is corrected for that.", "In the reference determinant of B2GP-PLYP-D3(BJ), CoO is a mixture of spins (⟨S²⟩ is 4.24, against 3.75 for a pure quartet), which makes B2GP-PLYP-D3(BJ) less sure.", "The triplet of CoO⁻ lies too close to its quintet to be sure of its spin.", "In ωB97M-V, CoOF⁺ at the neutral's structure is a mixture of spins (⟨S²⟩ is 4.46, against 3.75 for a pure quartet), and no energy is corrected for that."]}, "run_times": ["search over shapes, conformers and spins, with the learned potential OrbMol-v2, 2 runs (2 to 3 atoms): 11 to 13 s each on 4 vCPUs (AMD EPYC).", "ωB97X-D3(BJ) relaxations of a neutral species, with its vibrations, and its single points in four functionals and with spin–orbit coupling, and its ions at that structure, its Hartree–Fock orbitals and its dipole in small fields, in PySCF, 5 runs (1 to 3 atoms): 14 to 363 s each on 4 vCPUs (AMD EPYC).", "CCSD(T) in a quadruple-zeta basis, in PySCF, 12 runs (2 to 3 atoms): 39 to 299 s each on 8 vCPUs (AMD EPYC, Intel Xeon).", "search over the ions' shapes, conformers and spins, with the learned potential OrbMol-v2 (3 atoms): 31 s on 4 vCPUs (AMD EPYC).", "ωB97X-D3(BJ) relaxations of a cation, with its vibrations, and its single points in four functionals and with spin–orbit coupling, in PySCF, 5 runs (1 to 3 atoms): 7 to 522 s each on 4 vCPUs (AMD EPYC, Intel Xeon).", "ωB97X-D3(BJ) relaxations of an anion, with its vibrations, and its single points in four functionals and with spin–orbit coupling, in PySCF, 5 runs (1 to 3 atoms): 10 to 273 s each on 4 vCPUs (AMD EPYC).", "CCSD(T) in a quadruple-zeta basis, in PySCF, 6 runs (1 atoms): 5 to 10 s each on 4 vCPUs (AMD EPYC)."]}